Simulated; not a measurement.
{"formula": "C14H8S2", "space_group": "P2_1/c", "property": "orbital make-up of the electronic states", "method": {"name": "r²SCAN+rVV10, with Löwdin's projections of the states", "program": "our DFT code", "known_error": "In our tests on 61 crystals, our DFT code and VASP agreed within 0.05 eV on a centre and 1 point on a share nine times in ten, but another choice of orbitals often changes a share by 10 to 60% of itself, and typically moves a centre by 0.1 eV, or by 0.3 for an early metal's d and 0.7 for a metal's p."}, "notes": ["Our DFT code projects the states on free atoms' orbitals, made orthogonal by Löwdin's method, and our own script averages over energy, so counts and shares are approximate.", "A shell's centre is the mean energy of the middle 80% of its filled states, over all its element's atoms, and its marks are the means around their 10% and 90% points. Its count includes its share of the bonds, so a formally empty shell has one too.", "Energies are from the valence-band top, and states are counted down to −12 eV, or −17 for C 2p and S 3p. A shell may have gaps between its marks, so its centre is a mean and needn't be a level. Weight in a distant band can pull a mark far out, and the centre too.", "The shares of the highest filled and the lowest empty state are means over any states that are degenerate with them. Those within 0.3 eV can differ, since a flatter band nearby can outweigh that state.", "The rest of the states lies in shells that aren't named, such as most elements' outer s, or in no orbital, as between the atoms.", "The remaining notes are on the crystal's structure and ground state.", "In a crystal of molecules, the gap in r²SCAN+rVV10 was typically 35 to 45% narrower than by G₀W₀ in our tests."], "structure": {"cell": {"a": 11.681, "b": 5.837, "c": 7.829, "beta": 105.75}, "sites": [["C", "4e", 0.0254, 0.0958, 0.4734], ["C", "4e", 0.152, 0.0905, 0.5186], ["C", "4e", 0.1943, 0.6153, 0.1106], ["C", "4e", 0.234, 0.2464, 0.4839], ["C", "4e", 0.3154, 0.6642, 0.1686], ["C", "4e", 0.3542, 0.1961, 0.54], ["C", "4e", 0.3947, 0.5073, 0.132], ["H", "4e", 0.2032, 0.0958, 0.9134], ["H", "4e", 0.3459, 0.6784, 0.7401], ["H", "4e", 0.4177, 0.1844, 0.0114], ["H", "4e", 0.4892, 0.5444, 0.1742], ["S", "4e", 0.0802, 0.7098, 0.639]], "relaxed_in": "r²SCAN+rVV10", "starting_structure": "a measured one from the Crystallography Open Database"}, "values": {"filled_shells": {"C 2p": {"electrons_per_atom": 3.1, "centre_eV": null, "lower_mark_eV": null, "upper_mark_eV": -1.5}, "H 1s": {"electrons_per_atom": 0.7, "centre_eV": -6.26, "lower_mark_eV": -10.2, "upper_mark_eV": -3.6}, "S 3p": {"electrons_per_atom": 3.9, "centre_eV": -3.9, "lower_mark_eV": -8.4, "upper_mark_eV": -0.5}}, "shares_within_0.3_eV_of_the_valence_band_top_percent": {"C 2p": 62, "S 3p": 36, "the rest": 1}, "shares_within_0.3_eV_of_the_conduction_band_bottom_percent": {"C 2p": 87, "S 3p": 8, "the rest": 4}, "shares_of_the_highest_filled_state_percent": {"C 2p": 61, "S 3p": 38, "the rest": 1}, "shares_of_the_lowest_empty_state_percent": {"C 2p": 87, "S 3p": 8, "H 1s": 1, "the rest": 5}}, "ground_state": {"method": "r²SCAN+rVV10", "program": "our DFT code", "energy_above_hull_meV_per_atom": 160, "magnetic_order": "none"}, "notes_on_the_results": {"notes": ["Part of C 2p lies far down, among the s bands, which pull its lower mark down to −12.3 eV, and can pull its centre too, which comes out at −5.77 eV, so neither is given as a value."]}, "run_times": {"this_property": ["Our DFT code, r²SCAN+rVV10 single point with density of states (48 atoms, 60 k-points, 400-point k-mesh for the density of states): 69 s on 16 vCPUs (AMD EPYC)."]}}